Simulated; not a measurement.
{"formula": "CuC4N10H10Br2", "space_group": "P-1", "property": "refractive index and optical absorption", "method": {"name": "r²SCAN+rVV10 by independent particles, moved to HSE06's gap, without excitons, local fields, phonons or spin–orbit coupling", "program": "dft", "known_error": "We have no test on magnets, and in our tests on 54 other crystals with direct gaps over 1.2 eV, it missed the refractive index measured below the gap by 3% on average."}, "notes": ["The onsets share the error of HSE06's gap. In our tests on 44 magnetic insulators of 3d metals, HSE06 missed the measured gap, mostly an edge of absorption, by 0.7 eV on average, and was usually too wide.", "Coordinates of k are in the reciprocal axes of the conventional cell.", "The remaining notes are on the crystal's structure and ground state.", "r²SCAN binds monovalent Cu in halides too weakly against divalent Cu and the metal, by 0.3 to 0.5 eV for each Cu atom in our tests against measurement. So it makes the real CuCl, CuBr and CuI unstable, and halides with less Cu too stable.", "Without a U, the gap in r²SCAN+rVV10 of a compound with moments on an open d shell can be several times too narrow.", "r²SCAN+rVV10 can choose the wrong magnetic order, or give one to a crystal that really has none."], "caution": "Some of these results are doubtful; see the notes after them.", "structure": {"cell": {"a": 5.136, "b": 6.376, "c": 9.022, "alpha": 99.41, "beta": 102.87, "gamma": 90.81}, "sites": [["Cu", "1a", 0, 0, 0], ["C", "2i", 0.3174, 0.7432, 0.53], ["C", "2i", 0.4702, 0.7917, 0.1806], ["N", "2i", 0.1582, 0.8883, 0.299], ["N", "2i", 0.2355, 0.8898, 0.1686], ["N", "2i", 0.3438, 0.7942, 0.3831], ["N", "2i", 0.3868, 0.2327, 0.9308], ["N", "2i", 0.4562, 0.2695, 0.6823], ["H", "2i", 0.2378, 0.5793, 0.5122], ["H", "2i", 0.18, 0.8513, 0.5742], ["H", "2i", 0.2525, 0.3484, 0.918], ["H", "2i", 0.5144, 0.7587, 0.6081], ["H", "2i", 0.4928, 0.7444, 0.9611], ["Br", "2i", 0.0124, 0.6622, 0.8225]], "relaxed_in": "r²SCAN+rVV10", "starting_structure": "a measured one from the Crystallography Open Database"}, "values": {"refractive_index_at_long_wavelengths": 1.77, "electronic_permittivity": 3.13, "refractive_index_at_589_nm": 1.81, "refractive_index_at_589_nm_by_polarisation": {"at 46° from a": 1.67, "at 50° from b": 1.85, "at 38° from c": 1.9}, "birefringence_at_long_wavelengths": 0.204, "birefringence_at_589_nm": 0.223, "abbe_number": 26, "onset_of_direct_absorption_at_1_per_μm_eV": 3.21, "onset_above_band_gap_eV": 0.19, "onset_of_direct_absorption_at_10_per_μm_eV": 4.42, "direct_absorption_at_589_nm_per_μm": 0, "efficiency_of_an_ideal_solar_cell_0.5_μm_thick_by_direct_absorption_percent": 1.4}, "ground_state": {"method": "r²SCAN+rVV10", "program": "dft", "energy_above_hull_meV_per_atom": 252, "magnetic_order": "ferromagnetic", "kind_of_order_is_decided_in_this_method": false}, "notes_on_the_results": {"notes": ["Every transition is moved up by 1.64 eV, which makes the least direct gap 3.11 eV, as in HSE06. The band gap in HSE06 is 3.01 eV, and without a phonon or the flip of a spin nothing is absorbed between the two.", "The transition across r²SCAN+rVV10's least direct gap, at the zone-boundary point k = (0.5, 0, 0), is forbidden or nearly so: its Kane energy 2|p|²/m is under 0.01 eV. The first transition at that point whose mean Kane energy is 1 eV or more lies 1.48 eV higher.", "Some polarisation reaches 1 per μm at 3.19 eV, and each has done so by 3.92 eV. But they don't all reach it at once until 5.33 eV.", "Up to 10 eV, the mean ε₂, smoothed by 0.1 eV, has peaks of 2.7 at 4.6 eV, 1.6 at 6.2 eV and 2.8 at 8.9 eV.", "Sunlight (AM1.5G) offers 1.8 mA/cm² above the band gap of 3.01 eV, of which a film 500 nm thick on a mirror, with no reflection at its front, absorbs 0.6 by direct transitions. With only the radiative loss of a perfect absorber with that gap, a film's efficiency would be 1.4%. That is as uncertain as the absorption near the edge.", "The shift exceeds the gap that it corrects, so the strength of the absorption near the edge is uncertain. Where that absorption is strong, the index is uncertain too, even at long wavelengths. In a magnet one shift for all transitions is crude, and those within an ion's own shell, which colour many such crystals, are missing. Local fields, which are strong in a molecule or a molecular ion, would lower the index most along its bonds, and can halve the birefringence.", "The remaining notes are on the crystal's structure and ground state.", "The magnetic order is undecided, since the lowest states are too close to rank with confidence.", "The gap depends on the order: in r²SCAN+rVV10 and on the same k-points, another state, with opposed spins and no net moment, has a gap that is 0.08 eV wider."]}, "run_times": {"this_property": ["HSE06 single point with band energies (27 atoms, 24 k-points, bands at 6 k-points, spin-polarised): 37 s on 16 vCPUs (AMD EPYC).", "r²SCAN+rVV10 single point with independent-particle optics (27 atoms, 162 k-points, 123 bands, k·p interpolation between the k-points, spin-polarised): 54 s on 16 vCPUs (AMD EPYC).", "r²SCAN+rVV10 single point with independent-particle optics (27 atoms, 162 k-points, 1 k-point for the optics, 33 empty bands, spin-polarised): 53 s on 16 vCPUs (AMD EPYC).", "Together these used 38 vCPU-minutes."]}}